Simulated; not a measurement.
{"formula": "Np2MnIr3", "space_group": "R-3m", "property": "Bader charges", "method": {"name": "r²SCAN, with Bader's analysis of the density", "program": "our DFT code", "known_error": "In our tests on over 100 crystals, our DFT code's and VASP's mean charges of an element differed by 0.01 e in the median, and by about 0.3 e at most, in perchlorates, where our DFT code's match a calculation with all the electrons."}, "notes": ["A Bader charge is not an oxidation state: in a salt it's usually smaller, and in an alloy it also counts how the atoms share the space.", "Our own script averages the atoms' charges, and gives any maximum of the density on a bond between two like atoms of a non-metal or metalloid to those atoms.", "Electrons between the atoms, as in an electride, count as an atom's unless the density has a maximum there.", "The values leave out spin–orbit coupling.", "The remaining notes are on the crystal's structure and ground state.", "A partly filled 5f shell has several states in r²SCAN, and a calculation can end in one that is up to 0.1 eV per atom above the lowest, with another gap and another ranking of the magnetic orders. In our tests, r²SCAN's volumes for metals with moments on uranium, plutonium or americium ran from 6% too small to 15% too large.", "The ground state's moments on neptunium are the spins alone, without the orbital moments that spin–orbit coupling brings. The real moments on neptunium, and their order, may be quite different, and in many such metals they vanish.", "DFT can miss strong correlation in the 5f bands of neptunium, so the real states at the Fermi level may be quite different.", "r²SCAN can give a metal moments that are too large, or that the real one lacks, and can choose the wrong order."], "caution": "The crystal's structure or ground state is in some doubt; see the notes after the results.", "structure": {"cell": {"a": 5.5, "c": 12.344}, "sites": [["Np", "6c", 0, 0, 0.3746], ["Mn", "3a", 0, 0, 0], ["Ir", "9d", 0.5, 0, 0.5]], "relaxed_in": "r²SCAN", "starting_structure": "a guess, made by putting other elements into another crystal's structure, and relaxing or resizing it with learned potentials"}, "values": {"mean_charges_e": {"Np": 1.33, "Mn": 0.61, "Ir": -1.09}, "mean_basin_volumes_Å3": {"Np": 18.8, "Mn": 11.3, "Ir": 19.6}}, "ground_state": {"method": "r²SCAN", "program": "our DFT code", "energy_above_hull_meV_per_atom": 0, "magnetic_order": "ferrimagnetic"}, "notes_on_the_results": {"notes": ["The remaining notes are on the crystal's structure and ground state.", "Spin–orbit coupling takes the ground state's density of states at the Fermi level from 0.95 to 1.15 per eV per atom. So large a change may come from a sharp peak, and is then unreliable."]}, "run_times": {"this_property": ["Our DFT code, r²SCAN single point with Bader charges (6 atoms, 1,024 k-points, spin-polarised): 2.8 min on 4 vCPUs (Intel Xeon)."]}}